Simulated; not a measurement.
{"formula": "CoPdPt2O6", "space_group": "Cmmm", "property": "Bader charges", "method": {"name": "r²SCAN+U (U = 2.3 eV on Co), with Bader's analysis of the density", "program": "our DFT code", "known_error": "In our tests on over 100 crystals, our DFT code's and VASP's mean charges of an element differed by 0.01 e in the median, and by about 0.3 e at most, in perchlorates, where our DFT code's match a calculation with all the electrons."}, "notes": ["Sites are numbered by element in the order of the structure's list, and are given only where an element's atoms differ by 0.05 e or more.", "A Bader charge is not an oxidation state: in a salt it's usually smaller, and in an alloy it also counts how the atoms share the space.", "Our own script averages the atoms' charges, and gives any maximum of the density on a bond between two like atoms of a non-metal or metalloid to those atoms.", "The values leave out spin–orbit coupling.", "The remaining notes are on the crystal's structure and ground state.", "In our tests on oxides, the gap in r²SCAN with a U missed measured ones by 0.5 eV on average, and was about as often too wide as too narrow.", "r²SCAN+U can choose the wrong magnetic order, or give one to a crystal that really has none."], "structure": {"cell": {"a": 7.051, "b": 9.942, "c": 3.17}, "sites": [["Co", "2a", 0, 0, 0], ["Pd", "2b", 0.5, 0, 0], ["Pt", "4f", 0.25, 0.25, 0.5], ["O", "4j", 0, 0.1483, 0.5], ["O", "8p", 0.2131, 0.3721, 0]], "relaxed_in": "r²SCAN+U (U = 2.3 eV on Co)", "starting_structure": "a calculated one from the Open Quantum Materials Database"}, "values": {"mean_charges_e": {"Co": 1.43, "Pd": 0.95, "Pt": 1.6, "O": -0.93}, "charges_of_unlike_sites_e": {"O1": -0.99, "O2": -0.9}, "mean_basin_volumes_Å3": {"Co": 9.8, "Pd": 15.3, "Pt": 13.1, "O": 10.0}}, "ground_state": {"method": "r²SCAN+U", "program": "our DFT code", "energy_above_hull_meV_per_atom": 0, "magnetic_order": "antiferromagnetic"}, "run_times": {"this_property": ["Our DFT code, r²SCAN+U single point with Bader charges (20 atoms, 180 k-points, spin-polarised): 26 s on 16 vCPUs (AMD EPYC)."]}}